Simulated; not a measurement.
{"formula": "RbTl2RuF6", "space_group": "Pmmn", "property": "Bader charges", "method": {"name": "r²SCAN, with Bader's analysis of the density", "program": "our DFT code", "known_error": "In our tests on over 100 crystals, our DFT code's and VASP's mean charges of an element differed by 0.01 e in the median, and by about 0.3 e at most, in perchlorates, where our DFT code's match a calculation with all the electrons."}, "notes": ["A Bader charge is not an oxidation state: in a salt it's usually smaller, and in an alloy it also counts how the atoms share the space.", "Our own script averages the atoms' charges, and gives any maximum of the density on a bond between two like atoms of a non-metal or metalloid to those atoms.", "The values leave out spin–orbit coupling.", "The remaining notes are on the crystal's structure and ground state.", "The magnetic orders were compared without spin–orbit coupling, which is strong on Ru, and can change which is lowest.", "r²SCAN can choose the wrong magnetic order, or give one to a crystal that really has none."], "caution": "The crystal's structure or ground state is in some doubt; see the notes after the results.", "values": {"mean_charges_e": {"Rb": 0.92, "Tl": 0.86, "Ru": 1.78, "F": -0.74}, "mean_basin_volumes_Å3": {"Rb": 26.5, "Tl": 30.7, "Ru": 12.1, "F": 14.9}}, "structure": {"origin_choice": 2, "cell": {"a": 6.025, "b": 9.088, "c": 7.319}, "sites": [["Rb", "2a", 0.25, 0.25, 0.1826], ["Tl", "4e", 0.25, 0.0419, 0.6817], ["Ru", "2b", 0.25, 0.75, 0.309], ["F", "4e", 0.25, 0.5313, 0.3167], ["F", "4f", 0.4996, 0.25, 0.5056], ["F", "4f", 0.5042, 0.25, 0.8748]], "relaxed_in": "r²SCAN", "starting_structure": "a calculated one from the Alexandria database"}, "ground_state": {"method": "r²SCAN", "program": "our DFT code", "energy_above_hull_meV_per_atom": 45, "magnetic_order": "antiferromagnetic", "kind_of_order_is_decided_in_this_method": false}, "notes_on_the_results": {"notes": ["The basins leave out 5% of the cell, where the density is under 0.001 electrons per bohr³.", "The remaining notes are on the crystal's structure and ground state.", "The magnetic order is undecided, since the lowest states are too close to rank with confidence.", "The gap depends on the order: in r²SCAN and on the same k-points, another state, with a net moment of 1.0 μB per formula unit, has a gap that is 0.06 eV narrower.", "Without a U, the gap in r²SCAN of a compound with moments on an open d shell can be several times too narrow."]}, "run_times": {"this_property": ["Our DFT code, r²SCAN single point with Bader charges (20 atoms, 96 k-points, spin-polarised): 50 s on 16 vCPUs (Intel Xeon)."]}}